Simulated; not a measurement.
{"formula": "K8Bi2Po", "space_group": "Immm", "property": "relaxed structure and formation energy", "method": {"name": "r²SCAN+rVV10", "program": "dft", "known_error": "On compounds with a large volume per atom in our tests, it missed measured formation enthalpies by 0.06 eV per atom and volumes by 1.7% on average."}, "notes": ["A learned potential took the relaxation's first steps, and DFT finished it. No distortion of lower symmetry was looked for, except any that an order of spins or orbitals brings, so the crystal may be unstable against one.", "The values with spin–orbit coupling rest on a further run, with no atom moved. All the others leave it out. In our tests on four compounds of Pb, formation energies lay 0.12 eV per atom below measured enthalpies on average without the coupling, and 0.03 below with it.", "The hull is built from a list of measured and predicted phases of these elements, in the same method. Most of those were relaxed by a learned potential and then loosely by DFT, which in a few left the potential's cell as it was.", "Without spin–orbit coupling, which lowers free atoms of Tl, Pb, Bi and Po, the cohesive energy is too high.", "The density takes Po's mass number as 209.", "A label such as K1 counts that element's sites, in the structure's order.", "Our list of phases has no other structure of this formula, so none was compared.", "Nearly all the compounds of Po from which the hull is built are copies of like elements' compounds, so a missing competing phase is likelier than usual.", "Polonium has no stable isotope, so this crystal is radioactive.", "Its two gaps alone don't show whether spin–orbit coupling has inverted the bands.", "Without spin–orbit coupling, the gap in r²SCAN+rVV10 of a compound of Pb, Bi or Po can be far wider than the real one, as it is in PbTe and Bi₂Te₃.", "With spin–orbit coupling a gap in r²SCAN+rVV10 is usually too narrow, unless the bands are inverted, so it needn't be nearer the real one than the gap without."], "caution": "Some of these results are doubtful; see the notes after them.", "values": {"formation_energy_eV_per_atom": -0.659, "energy_above_hull_meV_per_atom": 2, "cohesive_energy_eV_per_atom": 2.01, "band_gap_eV": 0.52, "gap_is_direct": false, "least_direct_gap_eV": 0.54, "density_g_per_cm3": 3.43, "volume_Å3_per_atom": 41.31, "magnetic_order": "none", "formation_energy_with_spin_orbit_eV_per_atom": -0.632, "band_gap_with_spin_orbit_eV": 0.19, "least_direct_gap_with_spin_orbit_eV": 0.25, "dimensions_of_bonding": 3, "is_polar": false, "nearest_neighbours_Å": {"K–K": 3.58, "K–Po": 3.58, "K–Bi": 3.61}, "neighbours": {"K1": "7 K (1 at 3.71, 2 at 4.01 and 4 at 4.07 Å), 2 Bi at 3.72 Å and 2 Po at 3.83 Å", "K2": "8 K (2 at 3.58, 4 at 3.77 and 2 at 4.01 Å) and 4 Bi (2 at 3.91 and 2 at 4.25 Å)", "K3": "1 Po at 3.58 Å, 6 K at 3.58 to 4.07 Å and 3 Bi (2 at 3.61 and 1 at 3.73 Å)", "Bi": "12 K at 3.61 to 4.25 Å [distorted anticuboctahedron]", "Po": "8 K (4 at 3.58 and 4 at 3.83 Å)"}, "lowest_mixture_of_other_formulas": [{"formula": "K3Bi", "space_group": "P6_3/mmc", "share_of_atoms": 0.727, "formation_energy_eV_per_atom": -0.507, "structure_is_from": "the Materials Project"}, {"formula": "K2Po", "space_group": "Pnma", "share_of_atoms": 0.273, "formation_energy_eV_per_atom": -1.07, "structure_is_by_analogy": true}], "energy_above_that_mixture_meV_per_atom": 2}, "structure": {"cell": {"a": 5.966, "b": 8.494, "c": 17.935}, "sites": [["K", "4g", 0, 0.2819, 0], ["K", "4i", 0, 0, 0.1791], ["K", "8l", 0, 0.2332, 0.3456], ["Bi", "4j", 0.5, 0, 0.3199], ["Po", "2b", 0, 0.5, 0.5]], "relaxed_in": "r²SCAN+rVV10", "before_relaxation": {"source": "a guess, made by putting other elements into another crystal's structure, with its cell estimated from like compounds, by learned potentials and a fit to DFT's volumes", "space_group": "Immm", "cell": {"a": 6.078, "b": 8.458, "c": 18.367}, "sites": [["K", "4g", 0, 0.2796, 0], ["K", "4i", 0, 0, 0.1833], ["K", "8l", 0, 0.2335, 0.3471], ["Bi", "4j", 0.5, 0, 0.3212], ["Po", "2b", 0, 0.5, 0.5]]}}, "notes_on_the_results": {"notes": ["With a gap as narrow as this crystal's, r²SCAN+rVV10 can put the wrong valley lowest, as it does in Ge.", "The formation energy is relative to bcc K, rhombohedral Bi and simple cubic Po.", "The relaxed crystal is itself among the listed phases, one built by analogy with a form of K₈Bi₂Te.", "No moments survive from a start with parallel spins.", "The band gap is indirect, from the zone-boundary point k = (0, 0, 1) to Γ. The least direct gap lies at Γ. Here k is in the reciprocal axes of the conventional cell."]}, "run_times": {"relaxation_and_ground_state": ["The learned potential PET-MAD, first guess at the structure, which DFT may not use (11 atoms): 18 s on 4 vCPUs (AMD EPYC).", "r²SCAN+rVV10 single point, 2 runs (11 atoms, 24 k-points): 36 s and 1.8 min (spin-polarised) on 4 vCPUs (Intel Xeon).", "r²SCAN+rVV10 relaxation, 2 runs (11 atoms): 25 s (120 k-points, 2 steps) and 2.7 min (48 k-points, 12 steps) on 16 vCPUs (Intel Xeon).", "r²SCAN+rVV10 single point with band energies (11 atoms, 48 k-points, bands at 78 k-points): 25 s on 16 vCPUs (Intel Xeon).", "r²SCAN+rVV10 single point with band energies (11 atoms, 48 k-points, bands at 15 k-points): 47 s on 4 vCPUs (Intel Xeon).", "r²SCAN+rVV10+SOC single point with band energies, 2 runs (11 atoms, 24 k-points): 97 s (bands at 11 k-points) and 1.9 min (with a search for the band edges over many further k-points) on 16 vCPUs.", "Together these used 2.1 vCPU-hours."]}}